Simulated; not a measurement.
{"material": "amorphous Si₇₄H₂₀N₆ at 2.265 g/cm³", "nominal_atomic_percent": {"H": 20.0, "N": 6.0, "Si": 74.0}, "how_its_cells_were_made": "Learned potentials (NEPs) cooled 6 melts of about 115 atoms (starting temperature 2100 to 2300 K) at 19 to 300 K/ps, at the stated density. Of several coolings of each, the amorphous one of lowest energy was annealed by the learned potential PET-MAD. The amorphous ones were 5 from NEP89 and 1 from the NEP fitted to PBEsol. VASP, in r²SCAN+rVV10 without spin, then relaxed each glass's atoms at 0 K. Springs hindered gas molecules from forming while it was hot. The density is an input. So fast a quench leaves far more dangling bonds than a real film has, and the composition may really crystallise or unmix.", "cells": 6, "density": {"method": "It's an input.", "g_per_cm3": 2.27}, "pressure": {"method": "The static pressure at that density, in r²SCAN+rVV10 by our DFT code.", "known_error": "It was within 1.5 GPa of VASP's in 19 films. It depends on the quench, and isn't a prediction of a deposited film's stress.", "gpa": 2.7}, "thermal_conductivity": {"method": "Calculated by the harmonic theory of Allen and Feldman, in r²SCAN+rVV10 without spin, by our plane-wave PAW DFT code. That relaxed each cell's atoms again at its volume, to 0.003 eV/Å, and found its force constants by perturbation theory, at 500 eV and the k-point (¼, ¼, ¼). They were interpolated to 4×4×4 wavevectors, with the long-ranged forces of the Born charges. Those forces are left out in cells 1, 2, 4, 5 and 6, where the filled and empty levels at that k-point, which may be a defect's, lie within 0.5 eV, and the levels there are smeared by 0.05 eV. A mode's diffusivity sums its couplings to the others by the heat flux, and we gave that sum's delta function a Gaussian's standard deviation of 1.1 to 1.2 meV, which is four spacings of the lower half of the modes. The modes have Bose–Einstein statistics, and the structure is frozen at every temperature. Anharmonicity, the long free paths of sound waves, any electrons' heat and a film's interfaces are left out.", "known_error": "It failed its check, and can read far too low. For 17 films of silicon nitride, silicon and carbon at room temperature, it gave a median 0.7 of the measured value, and 0.4 to 1.0 for eight in ten. It told them apart no better than one constant does. Hydrogenated silicon came out at a third of the measured value, and a bulk diamond-like carbon at under a tenth. Three carbon films read 0.8 to 1.5 at room temperature, and 0.4 to 0.9 at 100 K.", "numerical_tests": "In tests on ten networks' cells, more k-points moved the value at 300 K by 1% or less, and the Born charges' forces by up to 3%. Twice the atoms raised silicon's by 11%. VASP's force constants, with our own sum, agreed within about 1% in one cell.", "cautions": ["Some of these results are doubtful; see the notes after them."], "at_300_k_w_per_m_k": 0.627, "its_standard_error_over_the_cells": 0.01, "by_cell_at_300_k_w_per_m_k": {"1": 0.575, "2": 0.631, "3": 0.643, "4": 0.627, "5": 0.659, "6": 0.63}, "thermal_diffusivity_at_300_k_mm2_per_s": 0.351, "by_temperature_w_per_m_k": {"100 K": 0.377, "150 K": 0.492, "200 K": 0.56, "250 K": 0.601, "300 K": 0.627, "400 K": 0.657, "500 K": 0.672, "600 K": 0.681}, "notes_on_the_results": {"cautions": ["In cell 5, halving or doubling the Gaussian changes the value at 300 K by 10%.", "In cells 3, 4 and 5, halving or doubling the Gaussian changes the value at 100 K by 11 to 17%."]}}, "minimum_thermal_conductivity": {"method": "Cahill and Pohl's formula, for comparison, with the speeds of sound from Voigt's averages of VASP's r²SCAN+rVV10 elastic constants. For those a learned potential proposed how the ions follow a strain.", "known_error": "For 17 films, the value at 300 K was a median 0.75 of the measured one, and 0.55 to 1.5 for eight in ten. It told them apart no better than one constant does.", "longitudinal_and_transverse_speeds_km_per_s": [7.3, 4.1], "at_300_k_w_per_m_k": 1.1, "at_high_temperature_w_per_m_k": 1.4}, "thermodynamics": {"method": "Our harmonic sums over the same r²SCAN+rVV10 modes of our DFT code, at constant volume.", "known_error": "They weren't checked against measurements. They leave out anharmonicity, expansion, the glass transition and the configurational entropy.", "heat_capacity_j_per_g_k": {"100 K": 0.3, "150 K": 0.471, "200 K": 0.609, "250 K": 0.713, "300 K": 0.789, "400 K": 0.888, "500 K": 0.948, "600 K": 0.988}, "vibrational_entropy_at_300_k_j_per_k_and_mole_of_atoms": 16.8, "zero_point_energy_mev_per_atom": 94.5}, "vibrations": {"method": "Our sums over the same harmonic r²SCAN+rVV10 modes and Allen–Feldman diffusivities of our DFT code, with the cells pooled. A participation ratio is 1 where all atoms share a mode's energy equally.", "known_error": "They weren't checked against measurements. In four cells of various glasses, VASP's wavenumbers agreed within about 5 cm⁻¹ (root mean square). So small a cell describes the lowest band poorly, and overstates a localised mode's participation ratio.", "columns": ["per cent of the modes", "their mean diffusivity in mm²/s", "per cent of the conductivity at 300 K", "their mean participation ratio at Γ", "per cent of the infrared intensity at Γ, by the Born charges of cell 3"], "by_wavenumber_per_cm": {"0 to 100": [4.4, 1.157, 20.8, 0.4, 0.2], "100 to 200": [20.9, 0.504, 41.7, 0.44, 1.2], "200 to 300": [10.8, 0.404, 16.0, 0.36, 1.7], "300 to 400": [12.7, 0.298, 12.4, 0.38, 3.8], "400 to 500": [19.0, 0.134, 7.3, 0.31, 5.5], "500 to 600": [11.3, 0.047, 1.3, 0.14, 5.9], "600 to 700": [6.0, 0.033, 0.4, 0.05, 17.0], "700 to 800": [3.4, 0.017, 0.1, 0.04, 10.2], "800 to 900": [2.6, 0.009, 0.0, 0.03, 22.0], "900 to 1000": [1.8, 0.007, 0.0, 0.03, 8.9], "1000 to 1100": [0.2, 0.001, 0.0, 0.02, 4.6], "1100 to 1200": [0.3, 0.0, 0.0, 0.01, 1.4], "1200 to 1300": [0.1, 0.0, 0.0, 0.01, 0.0], "1900 to 2000": [0.2, 0.0, 0.0, 0.01, 0.0], "2000 to 2100": [1.0, 0.001, 0.0, 0.01, 1.3], "2100 to 2200": [3.7, 0.003, 0.0, 0.01, 8.5], "2200 to 2300": [1.3, 0.005, 0.0, 0.02, 6.8], "2300 to 2400": [0.1, 0.0, 0.0, 0.01, 0.6], "3400 to 3500": [0.2, 0.0, 0.0, 0.01, 0.0], "3500 to 3600": [0.1, 0.0, 0.0, 0.01, 0.3]}}, "run_times": ["r²SCAN+rVV10 relaxation, perturbation theory and Allen–Feldman sums in our DFT code, 5 runs (115 to 116 atoms): 1,405 to 1,757 s each on 16 vCPUs (AMD EPYC).", "r²SCAN+rVV10 relaxation, perturbation theory with a field and Allen–Feldman sums in our DFT code (115 atoms): 1,836 s on 16 vCPUs (AMD EPYC)."]}